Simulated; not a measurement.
{"formula": "Fe2Ni5Ga", "space_group": "Fmmm", "property": "optical response and colour of a metal", "method": {"name": "r²SCAN", "program": "dft", "known_error": "In our tests on 21 metals, its reflectance near 633 nm missed the measured one by 4 percentage points in the median, but by 19 to 28 in copper, TiN and AuAl₂, and in an earlier test by 38 in VN."}, "notes": ["The spectrum is that of independent particles, without local fields or spin–orbit coupling. The free electrons' damping isn't calculated, but taken as 0.1 eV. The transitions between bands are smeared by 0.1 eV, and their lifetimes, which would smooth peaks and dips, are left out.", "A reflectance is a flat surface's at normal incidence, and the colour is that of its mirror reflection in daylight. They and ε are means over polarisations. The film is free-standing and has that mean ε, and the sunlight is AM1.5G. The sphere is far smaller than the wavelength, and a value for a range is a mean over photon energy.", "These are the figures of the magnetic order that is given, and can change much with that order. The plasma energy and colour can be far off if the moments are false.", "The lowest plasmon is taken as the first energy at which ε₁ rises through zero with an ε₂ under 2, or under 5 if that zero is sharp. The strongest peak of energy loss can lie far higher. Over 8 eV ε₁ often grazes zero, so the plasmon can be many eV wide, and another zero could have counted. Its energy hasn't been tested against measurement.", "The remaining notes are on the crystal's structure and ground state.", "r²SCAN puts the magnetic metals Cr, Fe and Co too low in energy beside many of their compounds, so one that has been made can seem unstable, most of all where that element is among its competing phases.", "r²SCAN can give a metal moments that are too large, or that the real one lacks, and can choose the wrong order."], "values": {"unscreened_plasma_energy_of_free_electrons_eV": 5.4, "least_unscreened_plasma_energy_over_polarisations_eV": 4.94, "polarisation_of_plasmon_and_onset": "along b", "lowest_plasmon_eV": 12.31, "interband_onset_eV": null, "reflectance_percent": {"450 nm": 60, "550 nm": 63, "633 nm": 63, "650 nm": 63}, "permittivity_at_633_nm": {"ε1": -7.0, "ε2": 25}, "interband_ε2": {"0.5 eV": 84, "0.75 eV": 38, "1 eV": 34, "1.25 eV": 33, "1.5 eV": 28, "2 eV": 24, "3 eV": 13, "5 eV": 5.7}, "plasmonic_quality_−ε1/ε2_at_633_nm": 0.29, "colour_CIELAB": {"L*": 83, "a*": -1, "b*": 2, "C*": 3}, "sunlight_absorbed_by_an_opaque_piece_percent": 34, "daylight_through_a_10_nm_film_percent": 19, "width_of_hyperbolic_range_eV": 0.0, "absorption_of_a_small_sphere_in_water_um2_per_um3": {"400 to 700 nm": 14, "700 to 1350 nm": 4.4}, "mean_interband_ε2_from_800_to_2500_nm": 38}, "structure": {"cell": {"a": 5.04, "b": 6.927, "c": 10.237}, "sites": [["Fe", "8i", 0, 0, 0.2454], ["Ni", "4a", 0, 0, 0], ["Ni", "16j", 0.25, 0.25, 0.1254], ["Ga", "4b", 0, 0, 0.5]], "relaxed_in": "r²SCAN", "starting_structure": "a calculated one from the Alexandria database"}, "ground_state": {"method": "r²SCAN", "program": "dft", "energy_above_hull_meV_per_atom": 30, "magnetic_order": "ferromagnetic"}, "notes_on_the_results": {"notes": ["The free electrons' plasma energy is 5.40 eV (5.4 along a, 5.8 along b and 4.9 along c). The plasmon is given for light polarised along b, where the crystal conducts best. That polarisation's ε₁ first rises through zero at 6.20 eV, but with an ε₂ of 5.5 that is too damped to count as a plasmon. The lowest zero that is sharp, or has little loss, is the plasmon at 12.31 eV.", "For light polarised along b, the ε₂ of the transitions between bands is already over 1 at 0.3 eV, the lowest energy that is looked at, so no onset is given. A clear window, in which it stays under 1 just above the plasmon, is looked for only where the plasmon lies under 5 eV.", "The absorption of a small sphere of it in water has no strong, clear peak between 0.5 and 5 eV, but rises to 84 μm² per μm³ by 5 eV. The sphere's plasmon needs ε₁ near −3.5 and a small ε₂.", "From 6.20 eV to 6.49 eV, ε₁ is negative for one polarisation and positive for another. But to count as hyperbolic it has to be larger in size than ε₂ in both, and no such range is 0.05 eV wide. Within that stretch it comes nearest at 6.32 eV, where ε is −0.82 + 5.6i along a, 0.22 + 5.9i along b and −0.24 + 5.3i along c."]}, "run_times": {"this_property": ["r²SCAN single point with independent-particle optics (8 atoms, 1,024 k-points, 65 empty bands, spin-polarised): 45 min on 16 vCPUs (AMD EPYC)."]}}